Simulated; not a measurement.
{"material": "amorphous Sn₅₂Ge₂₈W₂₀ oxide", "nominal_atomic_percent": {"Ge": 8.75, "O": 68.75, "Sn": 16.25, "W": 6.25}, "how_its_cells_were_made": "The learned potential PET-MAD-S 1.6 cooled 6 melts of about 100 atoms (starting temperature 3400 to 3800 K) at 75 to 84 K/ps, with its pressure corrected to DFT's, to 45% of their starting temperature, and then to 300 K in a few ps. VASP, in r²SCAN+rVV10 without spin, then relaxed each glass's atoms and volume at 0 K. Springs kept the hot anions from pairing. So fast a quench leaves more disorder than a real glass has, and the composition may really crystallise or unmix.", "cell": "Number 1 of 6. One cell's values scatter about the glass's.", "atoms_in_the_cell": {"Ge": 9, "O": 68, "Sn": 16, "W": 6}, "structure": {"method": "A learned potential's quench, last relaxed in r²SCAN+rVV10 by our DFT code.", "cubic_cell_side_angstrom": 11.173, "positions_angstrom": {"Ge": [[4.06, 0.06, 3.0], [3.77, 5.17, 10.69], [7.93, 7.02, 1.92], [5.36, 2.87, 3.39], [0.85, 0.52, 5.45], [9.52, 8.2, 7.65], [3.37, 9.97, 5.64], [6.74, 7.48, 7.55], [7.86, 9.04, 10.09]], "O": [[8.72, 5.57, 2.53], [1.58, 10.07, 5.66], [2.34, 1.43, 5.36], [6.64, 10.0, 11.09], [10.29, 9.71, 7.5], [1.82, 5.76, 8.34], [4.59, 10.58, 4.54], [9.19, 8.19, 2.31], [8.57, 10.43, 3.61], [2.71, 8.27, 8.26], [10.93, 7.2, 7.87], [8.06, 8.14, 6.61], [2.11, 4.18, 4.38], [1.16, 6.45, 2.95], [7.07, 5.72, 7.6], [8.17, 1.25, 11.01], [3.64, 2.19, 7.66], [7.42, 5.3, 4.81], [7.64, 7.3, 0.2], [4.66, 5.98, 4.38], [4.62, 11.08, 9.61], [5.13, 5.81, 0.57], [1.66, 2.64, 2.31], [1.51, 6.51, 5.81], [8.9, 2.2, 7.95], [2.16, 0.8, 0.41], [1.2, 2.91, 9.4], [8.69, 7.75, 9.12], [2.58, 6.42, 10.94], [10.79, 4.34, 3.42], [10.5, 0.72, 9.25], [0.9, 4.55, 0.95], [5.54, 1.35, 0.47], [4.6, 10.28, 1.65], [0.94, 8.89, 2.73], [10.98, 1.78, 0.77], [6.26, 7.97, 9.21], [2.36, 10.93, 3.1], [7.54, 4.49, 10.05], [11.07, 0.36, 3.97], [4.18, 1.78, 2.77], [3.21, 8.24, 5.3], [10.04, 4.44, 8.12], [3.42, 3.51, 10.94], [6.2, 1.61, 8.91], [5.76, 0.99, 6.42], [7.65, 10.48, 8.87], [0.97, 3.58, 6.72], [3.57, 7.49, 2.27], [5.27, 7.17, 6.62], [3.89, 10.51, 7.22], [11.0, 1.04, 6.75], [6.34, 7.1, 2.6], [9.0, 3.15, 4.87], [2.39, 9.05, 11.04], [8.37, 0.25, 6.0], [9.33, 9.63, 10.86], [6.79, 1.93, 3.71], [4.73, 5.55, 9.26], [5.7, 4.34, 2.58], [9.99, 5.77, 5.52], [0.25, 7.53, 11.07], [10.65, 10.6, 1.68], [3.85, 4.92, 6.73], [6.84, 3.43, 6.71], [10.54, 8.71, 4.72], [3.2, 4.99, 2.21], [4.79, 3.31, 5.04]], "Sn": [[0.26, 5.45, 7.03], [1.73, 7.69, 1.28], [3.53, 10.59, 0.03], [1.58, 2.81, 0.12], [10.99, 2.52, 8.15], [5.73, 5.05, 5.91], [1.28, 7.98, 4.48], [9.94, 0.3, 11.1], [6.43, 6.12, 10.21], [7.48, 1.87, 5.53], [3.22, 6.82, 7.03], [1.42, 7.4, 9.49], [2.87, 3.26, 5.96], [9.17, 0.12, 7.76], [0.95, 0.78, 2.23], [8.06, 4.01, 8.23]], "W": [[4.77, 0.86, 7.86], [6.56, 0.6, 10.5], [9.98, 9.59, 3.19], [1.36, 4.55, 2.75], [9.12, 4.83, 4.25], [4.7, 6.08, 2.6]]}}, "density": {"method": "The volume that VASP's r²SCAN+rVV10 gave after the learned potential's quench.", "known_error": "It was 4% from the measured density (root mean square) in 45 oxide glasses and dense films.", "g_per_cm3": 5.65}, "thermal_conductivity": {"method": "Calculated by the harmonic theory of Allen and Feldman, in r²SCAN+rVV10 without spin, by our plane-wave PAW DFT code. That relaxed the cell's atoms again at its volume, to 0.003 eV/Å, and found its force constants by perturbation theory, at 500 eV and Γ. They were interpolated to 4×4×4 wavevectors, with the long-ranged forces of the Born charges. A mode's diffusivity sums its couplings to the others by the heat flux, and we gave that sum's delta function a Gaussian's standard deviation of 1.1 meV, which is four spacings of the lower half of the modes. The modes have Bose–Einstein statistics, and the structure is frozen at every temperature. Anharmonicity, the long free paths of sound waves, any electrons' heat and a film's interfaces are left out.", "known_error": "It usually reads low, and it failed its check on films. For about 55 bulk oxide glasses at room temperature, it gave a median 0.8 of the measured value, and 0.65 to 1.1 for eight in ten. About a quarter of those were measured as diffusivities, which we multiplied by our own heat capacities. For 19 oxide and nitride films the median was 0.8 too, but that range was 0.5 to 1.6, and it predicted the changes between one laboratory's films no better than assuming none. In–Zn and In–Ga–Zn oxides read 0.45 to 0.75, and no oxide of Hf or Zr could be checked. Other temperatures are nearly unchecked, and the cold values can be much lower still, as Si₃N₄'s was at 100 K.", "cautions": ["Some of these results are doubtful; see the notes after them."], "at_300_k_w_per_m_k": 0.592, "along_x_y_and_z_at_300_k_w_per_m_k": [0.624, 0.552, 0.6], "by_temperature_w_per_m_k": {"100 K": 0.338, "150 K": 0.439, "200 K": 0.507, "250 K": 0.556, "300 K": 0.592, "400 K": 0.638, "500 K": 0.665, "600 K": 0.682}, "notes_on_the_results": {"cautions": ["In this cell, some interpolated modes away from Γ are imaginary, and are left out."]}}, "dielectric_response": {"method": "Perturbation theory in r²SCAN+rVV10 by our DFT code, on a shifted 2×2×2 mesh, with the ions' part from the harmonic modes at Γ. One soft mode can dominate that part in a cell.", "known_error": "These weren't themselves checked against measurements. In 356 oxide cells both constants were a median 2% above those of a method in VASP, whose static constant erred by about 25% against measured oxides. That one was 1.6 to 1.8 times too high for five of nine films with much La or Zr, and only 0.4 to 0.6 of the four highest measured constants, those of Nb₂O₅, SrTa₂O₆, LaLuO₃ and a bismuth borate.", "electronic_dielectric_constant": 3.7, "static_dielectric_constant": 15.3, "mean_born_charges_e": {"Ge": 3.56, "O": -1.96, "Sn": 4.1, "W": 5.97}}, "run_times": ["r²SCAN+rVV10 relaxation, perturbation theory with a field and Allen–Feldman sums in our DFT code (99 atoms): 592 s on 16 vCPUs (AMD EPYC)."]}